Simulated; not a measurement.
{"formula": "Ni3Cu", "space_group": "P4/mmm", "property": "orbital make-up of the electronic states", "method": {"name": "r²SCAN, with Löwdin's projections of the states", "program": "our DFT code", "known_error": "In our tests on 61 crystals, our DFT code and VASP agreed within 0.05 eV on a centre and 1 point on a share nine times in ten, but another choice of orbitals often changes a share by 10 to 60% of itself, and typically moves a centre by 0.1 eV, or by 0.3 for an early metal's d and 0.7 for a metal's p."}, "notes": ["Our DFT code projects the states on free atoms' orbitals, made orthogonal by Löwdin's method, and our own script averages over energy, so counts and shares are approximate.", "A shell's centre is the mean energy of the middle 80% of its filled states, over all its element's atoms, and its marks are the means around their 10% and 90% points. Its count includes its share of the bonds, so a formally empty shell has one too.", "Energies are from the Fermi level, and states are counted down to −12 eV. A shell may have gaps between its marks, so its centre is a mean and needn't be a level. Weight in a distant band can pull a mark far out, and the centre too.", "Densities of states are of both spins, and are converged to about 5%, except beside narrow peaks and in dips. Those at the Fermi level are averaged over about 0.1 eV, so beside a steep edge they take in its tail.", "The rest of the states lies in shells that aren't named, such as most elements' outer s, or in no orbital, as between the atoms. Most metals' empty p shells aren't projected on, so their neighbours' counts and shares take in part of that weight.", "The remaining notes are on the crystal's structure and ground state.", "r²SCAN can give a metal moments that are too large, or that the real one lacks, and can choose the wrong order."], "caution": "The crystal's structure or ground state is in some doubt; see the notes after the results.", "structure": {"cell": {"a": 2.475, "c": 7.004}, "sites": [["Ni", "1a", 0, 0, 0], ["Ni", "2h", 0.5, 0.5, 0.2427], ["Cu", "1b", 0, 0, 0.5]], "relaxed_in": "r²SCAN", "starting_structure": "a calculated one from the Alexandria database"}, "values": {"filled_shells": {"Ni 3d": {"electrons_per_atom": 8.8, "centre_eV": -2.17, "lower_mark_eV": -4.3, "upper_mark_eV": -0.6}, "Cu 3d": {"electrons_per_atom": 9.8, "centre_eV": -2.97, "lower_mark_eV": -4.5, "upper_mark_eV": -1.3}}, "states_at_the_fermi_level_per_eV_per_atom": 0.78, "mean_states_per_eV_per_atom_in_ranges_from_the_fermi_level": {"−1.5 to 0 eV": 1.88, "−0.3 to 0 eV": 0.92, "0 to 0.3 eV": 0.89, "0 to 1.5 eV": 0.55}, "shares_at_the_fermi_level_percent": {"Ni 3d": 82, "Cu 3d": 5, "the rest": 12}, "states_at_the_fermi_level_per_eV_per_atom_of_its_element": {"Ni 3d": 0.86, "Cu 3d": 0.17}}, "ground_state": {"method": "r²SCAN", "program": "our DFT code", "energy_above_hull_meV_per_atom": 32, "magnetic_order": "antiferromagnetic", "kind_of_order_is_decided_in_this_method": false}, "notes_on_the_results": {"notes": ["Within 1.5 eV of the Fermi level the density of states, per eV and atom and averaged over about 0.1 eV, is highest (2.72) at −1.05 eV. Within 1.5 eV of the Fermi level it is lowest (0.28) at the upper end of that range.", "The remaining notes are on the crystal's structure and ground state.", "Another structure of this formula, one from Alexandria in space group R-3m, lies 6 meV per atom below the crystal.", "The magnetic order is undecided, since the lowest states are too close to rank with confidence."]}, "run_times": {"this_property": ["Our DFT code, r²SCAN single point with density of states (8 atoms, 588 k-points, 3,380-point k-mesh for the density of states, spin-polarised): 17 s on 16 vCPUs (AMD EPYC)."]}}